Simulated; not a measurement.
{"formula": "K2PdS2", "space_group": "Immm", "property": "Seebeck coefficient against doping and temperature", "of": {"carriers": "electrons"}, "method": {"name": "Boltzmann equation at a constant relaxation time, on r²SCAN's bands with spin–orbit coupling", "program": "The DFT code and BoltzTraP2 26.3.1", "known_error": "In our only tests with gaps over 1 eV in r²SCAN, on three oxides and TiCoSb, whose gaps reach 2.2 eV, it fell short of all 14 measured coefficients, typically by a third."}, "notes": ["BoltzTraP2 interpolated the bands from 583 k-points that symmetry leaves distinct, and misses further points near the edges by about 1 meV.", "Each mass is that of one parabolic band with as many electrons and the same conductivity or Seebeck coefficient. Those are of the electrons alone, and count the undoped crystal's own among them.", "While one sign of carrier conducts, the coefficient depends on how the relaxation time changes with energy, and not on its length. The second set of values has scattering in proportion to the density of states, which in doped crystals missed measurements by more, nearly always falling short, and sometimes had the wrong sign.", "The highest power factor is sought among the dopings of 10¹⁷ to 10²¹ per cm³ that give the coefficient the carriers' own sign, and leave the Fermi level within 0.5 eV of the gap.", "Doping only moves the Fermi level in the static crystal's bands, which is crude at 10²¹ per cm³. Phonon drag and polarons are left out, and whether the crystal can be so doped or so heated isn't calculated.", "The remaining notes are on the crystal's structure and ground state.", "The gap in r²SCAN is typically 20 to 30% too narrow, by our tests."], "caution": "Some of these results are doubtful; see the notes after them.", "structure": {"cell": {"a": 3.614, "b": 7.143, "c": 9.363}, "sites": [["K", "4i", 0, 0, 0.3085], ["Pd", "2b", 0, 0.5, 0.5], ["S", "4g", 0, 0.2172, 0]], "relaxed_in": "r²SCAN", "starting_structure": "a calculated one from the Materials Project"}, "values": {"net_doping_per_cm3": [1e+18, 1e+19, 1e+20, 1e+21], "seebeck_coefficient_microvolt_per_K": {"300 K": [-638, -439, -243, -66], "600 K": [-702, -504, -306, -115], "900 K": [-688, -540, -343, -149]}, "seebeck_coefficient_with_scattering_by_density_of_states_microvolt_per_K": {"300 K": [-611, -414, -224, -58], "600 K": [-685, -487, -290, -99], "900 K": [-698, -521, -323, -128]}, "seebeck_coefficient_by_axis_microvolt_per_K": {"a": {"300 K": [-639, -440, -244, -67], "600 K": [-704, -506, -308, -117], "900 K": [-673, -543, -346, -152]}, "b": {"300 K": [-638, -439, -243, -65], "600 K": [-701, -503, -305, -113], "900 K": [-715, -537, -339, -143]}, "c": {"300 K": [-555, -357, -159, -6], "600 K": [-620, -422, -225, -54], "900 K": [-416, -470, -276, -108]}}, "conductivity_over_relaxation_time_1e18_per_ohm_m_s": {"300 K": [0.037, 0.37, 3.6, 34], "600 K": [0.035, 0.35, 3.4, 32], "900 K": [0.036, 0.33, 3.2, 31]}, "conductivity_over_relaxation_time_by_axis_1e18_per_ohm_m_s": {"a": {"300 K": [0.067, 0.67, 6.7, 63], "600 K": [0.064, 0.64, 6.4, 60], "900 K": [0.068, 0.61, 6.0, 57]}, "b": {"300 K": [0.042, 0.42, 4.2, 39], "600 K": [0.04, 0.39, 3.9, 37], "900 K": [0.04, 0.37, 3.6, 34]}, "c": {"300 K": [0.0009, 0.0088, 0.073, 0.2], "600 K": [0.00043, 0.0043, 0.039, 0.18], "900 K": [0.00036, 0.0028, 0.027, 0.17]}}, "undoped_seebeck_coefficient_microvolt_per_K": {"900 K": -361}, "undoped_seebeck_coefficient_with_scattering_by_density_of_states_microvolt_per_K": {"900 K": -630}, "undoped_seebeck_coefficient_by_axis_microvolt_per_K": {"a": {"900 K": -236}, "b": {"900 K": -662}, "c": {"900 K": 428}}, "undoped_conductivity_over_relaxation_time_1e18_per_ohm_m_s": {"900 K": 0.013}, "undoped_conductivity_over_relaxation_time_by_axis_1e18_per_ohm_m_s": {"a": {"900 K": 0.026}, "b": {"900 K": 0.012}, "c": {"900 K": 0.00028}}, "undoped_carriers_of_each_sign_per_cm3": {"900 K": 2.8e+17}, "fermi_level_above_the_conduction_band_bottom_eV": {"300 K": [-0.13, -0.07, -0.01, 0.11], "600 K": [-0.31, -0.19, -0.07, 0.1], "900 K": [-0.5, -0.33, -0.14, 0.08]}, "conductivity_mass_in_electron_masses": {"300 K": [0.77, 0.77, 0.77, 0.83], "600 K": [0.81, 0.81, 0.82, 0.87], "900 K": [0.87, 0.87, 0.87, 0.92]}, "seebeck_mass_in_electron_masses": {"300 K": [3.1, 3.0, 3.0, 2.3], "600 K": [2.5, 2.5, 2.5, 2.1], "900 K": [2.2, 2.2, 2.2, 2.0]}, "highest_power_factor_over_relaxation_time_1e10_W_per_m_K2_s": {"300 K": 25, "600 K": 49, "900 K": 69}, "doping_at_that_power_factor_per_cm3": {"300 K": 3e+20, "600 K": 5e+20, "900 K": 7e+20}, "seebeck_coefficient_at_that_power_factor_microvolt_per_K": {"300 K": -164, "600 K": -170, "900 K": -174}, "gap_of_these_bands_eV": 1.3}, "ground_state": {"method": "r²SCAN", "program": "dft", "energy_above_hull_meV_per_atom": 0, "magnetic_order": "none"}, "notes_on_the_results": {"notes": ["The undoped crystal's own electrons and holes change the coefficient by 10 μV/K or more up to 10¹⁸ per cm³ at 900 K, and the second set's often at heavier doping and lower temperature too. Those values hang on the gap, and on giving electrons and holes the same relaxation time. r²SCAN usually makes a gap too narrow. HSE06 gives these bands a gap of 2.24 eV.", "The bands have a gap of 1.30 eV, against a gap of 1.30 eV without spin–orbit coupling.", "Within 0.3 eV of their bottom, the conduction bands have minima at a point near k = (0.27, 0.5, 0) (4 valleys). Here k is in the reciprocal axes of the conventional cell. Valleys with a barrier of under 15 meV between them count as one.", "The undoped values hang on the gap, and the coefficient above all on the assumption that electrons and holes have the same relaxation time. At 300 and 600 K the gap is too wide for the sums to give them.", "The values without an axis are for grains of all orientations side by side. It can conduct under 5% as well along c as it does at best, so the coefficient there is of little use, and a few carriers of the other sign can set it.", "The remaining notes are on the crystal's structure and ground state.", "Learned potentials relaxed some other structures of this formula and put them higher, and DFT didn't calculate them, so one may still be lower."]}, "run_times": {"this_property": ["r²SCAN+SOC single point with band energies, 3 runs (5 atoms, 80 k-points): from 7 s (bands at 65 k-points) to 15 s (bands at 264 k-points) on 16 vCPUs (AMD EPYC), summing to 34 s.", "BoltzTraP2, band interpolation and Boltzmann transport (5 atoms, 5 bands, 583 irreducible k-points): 5 s on 4 vCPUs (AMD EPYC).", "BoltzTraP2, band interpolation and search for valleys (5 atoms, 5 bands, 583 irreducible k-points): 4 s on 4 vCPUs (AMD EPYC).", "Together these used 9.7 vCPU-minutes."]}}